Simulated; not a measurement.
{"formula": "NiCu2Zn", "space_group": "C2/m", "property": "relaxed structure and formation energy", "method": {"name": "r²SCAN", "program": "dft", "known_error": "On alloys and other crystals with few anions or none in our tests, it missed measured formation enthalpies by 0.05 eV per atom and volumes by 1.5% on average. Its competing phases and elements may have used any of our builds. Put on one zero, their energies agreed within 0.13 meV per atom in nine of ten, but about one magnetic run in fifty ended in another state."}, "notes": ["A learned potential took the relaxation's first steps, and DFT finished it. No distortion of lower symmetry was looked for, except any that an order of spins or orbitals brings, so the crystal may be unstable against one.", "The hull is built from a list of measured and predicted phases of these elements, in the same method. Most of those were relaxed by a learned potential and then loosely by DFT, which in a few left the potential's cell as it was.", "In our tests the cohesive energies of 22 transition metals missed by 0.4 eV per atom on average, and a compound carries its elements' errors in proportion.", "The states at the Fermi level are averaged over about 0.1 eV.", "The formation energy is relative to ferromagnetic fcc Ni, fcc Cu and hcp Zn."], "structure": {"cell": {"a": 8.466, "b": 2.586, "c": 4.307, "beta": 101.49}, "sites": [["Ni", "2a", 0, 0, 0], ["Cu", "4i", 0.2526, 0, 0.7554], ["Zn", "2d", 0, 0.5, 0.5]], "relaxed_in": "r²SCAN", "before_relaxation": {"source": "a calculated one from the Alexandria database", "space_group": "C2/m", "cell": {"a": 8.591, "b": 2.615, "c": 4.377, "beta": 100.93}, "sites": [["Ni", "2a", 0, 0, 0], ["Cu", "4i", 0.253, 0, 0.7555], ["Zn", "2d", 0, 0.5, 0.5]]}}, "values": {"formation_energy_eV_per_atom": -0.082, "energy_above_hull_meV_per_atom": 45, "cohesive_energy_eV_per_atom": 3.56, "band_gap_eV": 0.0, "states_at_fermi_level_per_eV_per_atom": 0.34, "unenhanced_sommerfeld_coefficient_mJ_per_K2_per_mol_of_atoms": 0.81, "density_g_per_cm3": 9.02, "volume_Å3_per_atom": 11.55, "magnetic_order": "none", "dimensions_of_bonding": 3, "is_polar": false, "nearest_neighbours_Å": {"Cu–Cu": 2.48, "Ni–Cu": 2.51, "Ni–Zn": 2.51}, "neighbours": {"Ni": "6 Cu (4 at 2.51 and 2 at 2.57 Å), 4 Zn at 2.51 Å and 2 Ni at 2.59 Å [cuboctahedron]", "Cu": "6 Cu (2 at 2.48, 2 at 2.54 and 2 at 2.59 Å), 3 Ni (2 at 2.51 and 1 at 2.57 Å) and 3 Zn at 2.55 Å [cuboctahedron]", "Zn": "4 Ni at 2.51 Å, 6 Cu at 2.55 Å and 2 Zn at 2.59 Å [cuboctahedron]"}, "lowest_mixture_of_other_formulas": [{"formula": "NiZn", "space_group": "P4/mmm", "share_of_atoms": 0.5, "formation_energy_eV_per_atom": -0.254, "structure_is_from": "the Materials Project"}, {"formula": "Cu", "share_of_atoms": 0.5}], "energy_above_that_mixture_meV_per_atom": 45}, "measured": ["Measured on ZnCu2Ni (P4/mmm): volume 12.01 Å³/atom (diffraction)."], "notes_on_the_results": {"notes": ["Another structure of this formula, a measured one (COD 2310325) in space group P4/mmm, lies 39 meV per atom below the crystal. That structure has a formation energy of −0.121 eV per atom and 11.5 Å³ per atom, and is listed with 4 atoms in its primitive cell. On its own mesh of k-points, that structure's gap is zero in r²SCAN.", "No lower state came from starting with parallel or opposed spins."]}, "run_times": {"relaxation_and_ground_state": ["The learned potential PET-OMat, first guess at the structure, which DFT may not use (4 atoms): 6 s on 4 vCPUs (AMD EPYC).", "r²SCAN single point, 8 runs: from 5 s (4 atoms, 756 k-points, light settings) to 19 s (8 atoms, 384 k-points, spin-polarised, light settings) on 4 vCPUs (Intel Xeon), summing to 89 s.", "r²SCAN single point, 2 runs (8 atoms, spin-polarised, light settings): 11 s (384 k-points) and 12 s (378 k-points) on 16 vCPUs (Intel Xeon).", "r²SCAN relaxation, 2 runs (4 atoms, 6 steps): 7 s (960 k-points) and 30 s (5,184 k-points) on 16 vCPUs (Intel Xeon).", "r²SCAN single point with band energies (4 atoms, 972 k-points, bands at 1,191 k-points): 7 s on 16 vCPUs (Intel Xeon).", "Together these used 24 vCPU-minutes."]}}